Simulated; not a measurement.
{"formula": "Mn3InN", "space_group": "Pm-3m", "property": "plasma frequency and Fermi velocity", "method": {"name": "r²SCAN", "program": "The DFT code and BoltzTraP2 26.3.1", "known_error": "In our tests on 28 metals, its plasma frequencies missed the measured ones by 13% in the median and were mostly too high, most of all in the magnets Fe and FeSn, at 1.7 and 2.6 times the measured."}, "notes": ["BoltzTraP2 interpolated the bands from 270 irreducible k-points. The sums over the Fermi surface are at 300 K, without spin–orbit coupling, averaged over magnetic domains. The plasma frequency is Drude's, unscreened. All electrons are taken to have one mean free path λ, which isn't calculated. Correlations that make electrons heavier are left out.", "These are the figures of the magnetic order that is given, and can change much with that order.", "The remaining notes are on the crystal's structure and ground state.", "r²SCAN can give a metal moments that are too large, or that the real one lacks, and can choose the wrong order.", "r²SCAN's large moments on Mn made several metals' volumes over 5% too large in our tests."], "caution": "The crystal's structure or ground state is in some doubt; see the notes after the results.", "values": {"plasma_frequency_eV": 4.31, "rms_fermi_velocity_1e5_m_per_s": 4.32, "resistivity_times_mean_free_path_1e-16_ohm_m2": 12.3, "spin_polarisation_of_current_percent": 18}, "structure": {"cell": {"a": 4.097}, "sites": [["Mn", "3c", 0, 0.5, 0.5], ["In", "1a", 0, 0, 0], ["N", "1b", 0.5, 0.5, 0.5]], "relaxed_in": "r²SCAN", "starting_structure": "a calculated one, made by putting other elements into a structure from the Materials Project or the Crystallography Open Database and relaxing it with the learned potential PET-OMat"}, "ground_state": {"method": "r²SCAN", "program": "dft", "energy_above_hull_meV_per_atom": 0, "magnetic_order": "ferrimagnetic"}, "notes_on_the_results": {"notes": ["The mean plasma frequency is 3.32 eV for the majority spin and 2.76 eV for the minority spin, which add in squares. In these sums the two spins have 0.23 and 0.29 states per eV and atom, with root-mean-square velocities of 5.02 and 3.68 × 10⁵ m/s. With one relaxation time, the current's spin polarisation is 18%, in favour of the majority spin.", "The remaining notes are on the crystal's structure and ground state.", "A non-collinear magnetic order, of which none was calculated, is likely to be lower."]}, "run_times": {"this_property": ["r²SCAN single point with band energies (5 atoms, 1,296 k-points, bands at 112 k-points, spin-polarised): 17 s on 4 vCPUs (AMD EPYC).", "r²SCAN single point with band energies, 2 runs (5 atoms, 1,296 k-points, spin-polarised): 9 s (bands at 270 k-points) and 9 s (bands at 320 k-points) on 16 vCPUs (AMD EPYC).", "BoltzTraP2, band interpolation and Boltzmann transport, 2 runs (5 atoms): 7 s (7 bands, 112 irreducible k-points) and 8 s (8 bands, 270 irreducible k-points) on 4 vCPUs (AMD EPYC).", "Together these used 6.9 vCPU-minutes."]}}